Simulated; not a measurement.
{"formula": "Ta2V2C3", "space_group": "C2/m", "property": "surface energy and work function", "of": {"face": "(1 0 0)", "terminations": ["C, with Ta at 1.16 Å beneath it as cut", "Ta, with V at 0.30 Å beneath it as cut"]}, "method": {"name": "r²SCAN on a slab", "program": "dft", "known_error": "In our r²SCAN tests, work functions were 0.2 eV too low on average and up to 0.7 (37 faces of 16 crystals), and five elements' mean surface energies within 21% of measurement; compounds' are untested."}, "notes": ["The surface stress is rough: in our test on one face of a metal, it went from 0.8 to 1.9 N/m with the mesh and the thickness.", "The cut breaks 25.1 Ta–V (3.05 Å), 12.6 Ta–C (2.20 Å), 6.3 Ta–Ta (3.16 Å) and 6.3 V–C (2.03 Å) bonds per nm², for the two new faces together.", "The slab's two sides differ, so its energy and stress are their means, and any pair of numbers is in the order of the terminations.", "The slab is bare and stoichiometric. A learned potential (PET-OMat) chose its cut and starting positions, from which r²SCAN relaxed it, with its middle held. A reconstruction may have been missed, and no other thickness was tried.", "The values leave out spin–orbit coupling."], "structure": {"cell": {"a": 10.317, "b": 3.064, "c": 5.201, "beta": 106.11}, "sites": [["Ta", "4i", 0.3832, 0, 0.1426], ["V", "4i", 0.1466, 0, 0.3519], ["C", "2a", 0, 0, 0], ["C", "4i", 0.2475, 0, 0.7471]], "relaxed_in": "r²SCAN", "starting_structure": "a calculated one from the Alexandria database", "slab": {"atoms": 21, "thickness_A": 14.9, "surface_cell": {"a": 3.06, "b": 5.2, "gamma": 90.0}}}, "values": {"mean_surface_energy_J_per_m2": 3.43, "work_function_eV": [5.66, 4.86], "mean_tensile_surface_stress_averaged_over_directions_N_per_m": 1.0, "outer_atoms_move_out_from_slab_middle_A": [{"C": -0.16}, {"Ta": -0.1}]}, "ground_state": {"method": "r²SCAN", "program": "dft", "energy_above_hull_meV_per_atom": 2, "magnetic_order": "none"}, "notes_on_the_results": {"notes": ["Another cut of this face gives 3.19 J/m²."]}, "run_times": {"this_property": ["The learned potential PET-OMat, first guess at the structure, which DFT may not use (7 atoms): 9 s on 4 vCPUs (AMD EPYC).", "The learned potential PET-OMat, screening and relaxations of candidate slabs, 3 runs (at most 112 atoms): from 30 s (1 face) to 1.8 min (15 faces) on 16 vCPUs, summing to 3.4 min.", "r²SCAN relaxation in a fixed cell (35 atoms, 36 k-points, cell with vacuum, 6 steps): 4 s on one H100 GPU.", "r²SCAN single point, 2 runs: 20 s (7 atoms, 2,430 k-points) and 40 s (35 atoms, 81 k-points, cell with vacuum) on 16 vCPUs (AMD EPYC).", "r²SCAN single point (7 atoms, 2,574 k-points): 63 s on 4 vCPUs (Intel Xeon 6975P-C).", "r²SCAN relaxation in a fixed cell, 3 runs (cell with vacuum, 6 steps): from 23 s (21 atoms, 84 k-points) to 56 s (42 atoms, 42 k-points) on 16 vCPUs (AMD EPYC), summing to 1.9 min.", "r²SCAN single point, 5 runs: from 21 s (7 atoms, 2,772 k-points) to 64 s (42 atoms, 99 k-points, cell with vacuum) on 16 vCPUs, summing to 3.1 min.", "Together these used 2.6 vCPU-hours and 4 s of an H100.", "These runs were for 4 cuts of its faces together."]}}